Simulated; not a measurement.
{"material": "AlN with In on 16.7% of the cation sites, with the dopants in quasi-random arrangement 2, stress-free", "series": ["AlN with 8 In on cation sites, in a cell of 48 formula units, stress-free: the dopants' arrangement changes", "AlN with 8 X on cation sites, in a cell of 48 formula units, with the dopants in quasi-random arrangement 2, stress-free: the element X changes", "AlN with n In on cation sites, in a cell of 48 formula units, with the dopants in quasi-random arrangement 2, stress-free: the number n changes"], "method": "Plane-wave PAW DFT in our DFT code, with static nuclei, in a neutral periodic cell of 48 formula units, Al40In8N48. Structures were searched with the learned potential PET-MAD, which also proposed the steps, and relaxed on r²SCAN+rVV10's forces at the k-point (¼, ¼, ¼). Values in r²SCAN, PBEsol and LDA are each relaxed again in that functional, on its own lattice, and HSE06's are single points on the r²SCAN+rVV10 structures. Energies, gaps and charges are taken on four k-points that include Γ, after a search for lower electronic states, which also tries spin in the main method, and in the others if the gap is narrow. A gap is between the last filled and the first empty level there, a defect's included. The smooth cutoff is centred at 570 eV, or 510 eV in HSE06. The cell's size and c/a are free, and it keeps its hexagonal shape. The cations are in one fixed quasi-random arrangement. Coordinations are Hoppe's effective ones, with their weighted bond lengths. The dopants' and vacancies' sites aren't searched again in the reversed state, so it can differ in energy. Uniform reversal is a climbing elastic band on which the columns of atoms along c are held in step. The atoms are otherwise free. A barrier is its top over the starting state. That top wasn't tested for a second unstable direction, so a lower way may lie beside it. The polarisation is half the charge that a reversal moves along c, by Berry phases. Those phases, and the images' and the reversed state's energies, are at (¼, ¼, ¼). The steepest slope is the field along c at which the band's own path would run downhill throughout. Nothing is relaxed in a field, so it only estimates the intrinsic coercive field. Real films switch by nuclei and moving walls, at lower fields. The free path holds no atoms, and its barrier depends on the cell's size. It was searched with PET-MAD, on which its way between the saddles rests. The other methods have only the saddle that is highest in the main one.", "known_errors": ["The checks against measurements give mean differences, for r²SCAN+rVV10 unless another method is named. Our marks were set beforehand. A value's is in brackets, and changes between compositions or stresses have to be within 50% of their size, with 80% going the right way.", "The polarisation, against the remanent one of AlScN, AlBN, AlYN, AlGdN, GaScN and ZnMgO films: 7% off on 15 values (mark 10%); the changes are 37% off; 6 of 6 go the right way. This met our marks.", "The steepest slope of a uniform reversal's energy against its polarisation, in stress-free cells, against alloy films' coercive fields: 4.0 times as large on 9 values (mark 50%). This missed our marks. In clamped AlScN it's 6 times. Films switch by nuclei and moving walls.", "That slope's relative changes, against those of coercive fields: the changes are 39% off; 12 of 14 go the right way. This met our marks.", "Barriers have no measured values. Other dopants weren't checked, nor the effects of vacancies.", "VASP's r²SCAN+rVV10 differs by 1% on 6 barriers (of 228 meV per formula unit on average).", "In undoped crystals, on 24 barriers (of 409 meV per formula unit on average), the differences from the RPA are 3% for r²SCAN+rVV10, 4% for r²SCAN, 8% for PBEsol, 4% for LDA and 2% for HSE06.", "The free path is searched twice, the second time harder, and the lower sound one is kept. ", "Our DFT code warns that the Berry phases' mesh is coarse, but 2×2×4 k-points changed 7 polarisations by 0.2% at most.", "Another quasi-random arrangement of the dopants changed 12 uniform barriers by 4% on average, and 19 meV per formula unit at most."], "starting_state": {"r²SCAN+rVV10": {"a_A": 3.172, "c_A": 5.102, "c_over_a": 1.608, "mean_u": 0.3804, "least_and_most_buckling_of_a_column_A": [0.39, 0.69], "volume_per_cation_site_A3": 22.23, "by_element": {"Al": {"coordination": 4.0, "bond_A": 1.9, "bader_charge_e": 2.5}, "In": {"coordination": 4.0, "bond_A": 2.114, "bader_charge_e": 1.55}, "N": {"coordination": 3.8, "bond_A": 1.918, "bader_charge_e": -2.34}}}, "gap_eV": {"r²SCAN+rVV10": 3.42, "HSE06": 4.2}}, "uniform_reversal": {"by the layered hexagonal structure": {"motion": "Each buckled layer flattens, and buckles the other way.", "barrier_meV_per_formula_unit": {"r²SCAN+rVV10": 310.2, "r²SCAN": 319.6, "PBEsol": 277.6, "LDA": 281.3, "HSE06": 310.4}, "polarisation_uC_per_cm2": {"r²SCAN+rVV10": 130.4, "r²SCAN": 130.1, "PBEsol": 129.8, "LDA": 132.1}, "steepest_slope_as_a_field_there_and_back_MV_per_cm": {"r²SCAN+rVV10": [36.1, 36.1], "r²SCAN": [37.2, 36.7], "PBEsol": [32.3, 32.2], "LDA": [33.1, 33.1]}, "reversed_state's_energy_meV_per_formula_unit": {"r²SCAN+rVV10": -0.7, "r²SCAN": -0.7, "PBEsol": -0.6, "LDA": -0.6}, "r²SCAN+rVV10": {"anions'_mean_travel_against_the_cations_A": 1.22, "effective_charge_of_an_anion_over_that_travel_e": -2.97, "images": {"charge_switched_uC_per_cm2": [0.0, 7.7, 18.3, 33.5, 56.0, 87.7, 130.0, 172.7, 204.5, 227.2, 242.5, 253.2, 260.9], "energy_meV_per_formula_unit": [0.0, 20.1, 71.3, 144.8, 227.8, 291.3, 310.6, 291.3, 228.1, 144.9, 71.3, 19.7, -0.7], "largest_force_left_eV_per_A": 0.03}}, "top": {"r²SCAN+rVV10": {"a_A": 3.357, "c_A": 4.327, "c_over_a": 1.289, "mean_u": 0.4996, "least_and_most_buckling_of_a_column_A": [0.0, 0.0], "volume_per_cation_site_A3": 21.12, "by_element": {"Al": {"coordination": 4.4, "bond_A": 1.951, "bader_charge_e": 2.52}, "In": {"coordination": 4.8, "bond_A": 2.142, "bader_charge_e": 1.66}, "N": {"coordination": 4.3, "bond_A": 1.973, "bader_charge_e": -2.38}}}, "gap_eV": {"r²SCAN+rVV10": 2.72, "HSE06": 3.49}}}}, "lowest_free_path_found": {"search": "PET-MAD relaxed 10 paths, towards 1 reversed state. The one that was kept, by its r²SCAN+rVV10 top, began as the route by the layered hexagonal structure, taken by single columns. It has 21 high summits in PET-MAD, of which r²SCAN+rVV10 refined 1.", "barrier_meV_per_formula_unit": {"r²SCAN+rVV10": 94.6, "r²SCAN": 90.6, "PBEsol": 91.6, "LDA": 95.8, "HSE06": 90.6}, "r²SCAN+rVV10": {"barrier_eV_per_cell": 4.54, "barrier_over_the_lowest_uniform_one": 0.3, "columns_at_the_top": {"under a fifth of the way": 7, "on their way": 2, "over four fifths of the way": 15}}, "top": {"r²SCAN+rVV10": {"a_A": 3.185, "c_A": 5.161, "c_over_a": 1.621, "mean_u": 0.5415, "least_and_most_buckling_of_a_column_A": [-0.7, 0.7], "volume_per_cation_site_A3": 22.67, "by_element": {"Al": {"coordination": 3.9, "bond_A": 1.896, "bader_charge_e": 2.5}, "In": {"coordination": 3.9, "bond_A": 2.11, "bader_charge_e": 1.56}, "N": {"coordination": 3.7, "bond_A": 1.913, "bader_charge_e": -2.34}}}, "gap_eV": {"r²SCAN+rVV10": 3.14, "HSE06": 3.9}}}, "changes": {"from": "AlN with In on 16.7% of the cation sites, stress-free", "the barrier to uniform reversal by the layered hexagonal structure, in meV per formula unit": {"r²SCAN+rVV10": -2.1, "r²SCAN": -2.2, "PBEsol": -1.7, "LDA": -1.8, "HSE06": -2.2, "methods_agree_on_the_sign": "too close to tell"}, "the barrier on the lowest free path found, in meV per formula unit": {"r²SCAN+rVV10": 1.0, "r²SCAN": 0.7, "PBEsol": 0.9, "LDA": 0.8, "HSE06": 0.3, "methods_agree_on_the_sign": "too close to tell"}, "the polarisation that reverses by the layered hexagonal structure, in μC/cm²": {"r²SCAN+rVV10": 0.0, "r²SCAN": 0.0, "PBEsol": -0.1, "LDA": 0.0, "methods_agree_on_the_sign": "too close to tell"}}, "r²SCAN+rVV10_structure_at_the_top_by_the_layered_hexagonal_structure": {"cell_A": [[10.071, 0.0, 0.0], [0.0, 11.63, 0.0], [0.0, 0.0, 8.654]], "fractional_positions": {"Al": "0.9972 0.0030 0.9627; 0.1563 0.2522 0.9703; 0.0029 0.1694 0.2241; 0.1580 0.4169 0.2292; 0.9977 0.0028 0.4775; 0.1616 0.2540 0.4705; 0.0027 0.1686 0.7169; 0.1601 0.4162 0.7114; 0.9944 0.4998 0.9689; 0.1553 0.7496 0.9683; 0.0010 0.6618 0.2244; 0.1610 0.9139 0.2233; 0.9973 0.5002 0.4715; 0.1596 0.7482 0.4725; 0.0011 0.6637 0.7159; 0.1581 0.9130 0.7176; 0.3266 0.1694 0.2263; 0.4989 0.2532 0.4698; 0.3256 0.1725 0.7144; 0.5002 0.4237 0.7114; 0.3259 0.6727 0.2323; 0.5033 0.9146 0.2267; 0.3269 0.5030 0.4737; 0.5039 0.7455 0.4711; 0.3283 0.6702 0.7089; 0.5045 0.9118 0.7148; 0.6756 0.9976 0.9702; 0.8425 0.2520 0.9758; 0.6713 0.1648 0.2267; 0.8377 0.4170 0.2246; 0.6710 0.9972 0.4714; 0.8381 0.2519 0.4658; 0.8378 0.4180 0.7153; 0.6801 0.5011 0.9629; 0.8406 0.7464 0.9629; 0.6733 0.6640 0.2290; 0.6730 0.5001 0.4753; 0.8371 0.7474 0.4767; 0.6724 0.6645 0.7107; 0.8363 0.9128 0.7181", "In": "0.3277 0.9976 0.9701; 0.5047 0.2493 0.9702; 0.5000 0.4224 0.2225; 0.3314 0.9986 0.4710; 0.3224 0.5016 0.9675; 0.5066 0.7442 0.9704; 0.6717 0.1670 0.7176; 0.8389 0.9142 0.2209", "N": "0.0143 0.0101 0.2203; 0.1633 0.2542 0.2255; 0.0001 0.1667 0.4701; 0.1603 0.4177 0.4730; 0.9984 0.0043 0.7195; 0.1629 0.2519 0.7149; 0.0001 0.1659 0.9703; 0.1460 0.4100 0.9675; 0.9988 0.4996 0.2229; 0.1601 0.7512 0.2256; 0.9992 0.6629 0.4716; 0.1477 0.9088 0.4756; 0.9985 0.5014 0.7171; 0.1625 0.7486 0.7148; 0.9999 0.6623 0.9683; 0.1453 0.9079 0.9648; 0.3303 0.9959 0.2217; 0.4996 0.2381 0.2336; 0.3285 0.1819 0.4678; 0.5016 0.4227 0.4805; 0.3322 0.9994 0.7191; 0.4864 0.2574 0.7058; 0.3162 0.1777 0.9724; 0.5148 0.4304 0.9525; 0.3137 0.5088 0.2362; 0.5026 0.7451 0.2344; 0.3295 0.6713 0.4700; 0.5150 0.9081 0.4701; 0.3270 0.5033 0.7048; 0.5004 0.7450 0.7065; 0.3166 0.6789 0.9710; 0.5162 0.9224 0.9708; 0.6581 0.0035 0.2258; 0.8378 0.2521 0.2235; 0.6713 0.1671 0.4607; 0.8357 0.4157 0.4693; 0.6691 0.9863 0.7157; 0.8502 0.2587 0.7180; 0.6886 0.1592 0.9838; 0.8356 0.4145 0.9704; 0.6832 0.5052 0.2245; 0.8372 0.7357 0.2232; 0.6718 0.6651 0.4747; 0.8369 0.9150 0.4820; 0.6735 0.4995 0.7127; 0.8381 0.7473 0.7159; 0.6874 0.6592 0.9644; 0.8370 0.9128 0.9570"}}, "run_times": ["one route's r²SCAN+rVV10 relaxations and elastic bands in our DFT code, with starts and steps from PET-MAD (96 atoms): 1,170 s on 8 vCPUs (Intel Xeon).", "a search for paths with PET-MAD, and its r²SCAN+rVV10 saddles in our DFT code, 2 runs (96 atoms): 2,088 to 5,148 s each on 16 vCPUs (AMD EPYC).", "r²SCAN+rVV10 single points in our DFT code, with a search for lower electronic states and Bader charges (96 atoms): 1,055 s on 8 vCPUs (Intel Xeon).", "the phases, bands and saddle relaxed again in r²SCAN, in our DFT code, with steps from PET-MAD (96 atoms): 761 s on 8 vCPUs (Intel Xeon).", "r²SCAN single points in our DFT code, with a search for lower electronic states (96 atoms): 163 s on 8 vCPUs (Intel Xeon).", "the phases, bands and saddle relaxed again in PBEsol, in our DFT code, with steps from PET-MAD (96 atoms): 327 s on 8 vCPUs (Intel Xeon).", "PBEsol single points in our DFT code, with a search for lower electronic states (96 atoms): 86 s on 8 vCPUs (Intel Xeon).", "the phases, bands and saddle relaxed again in LDA, in our DFT code, with steps from PET-MAD (96 atoms): 214 s on 8 vCPUs (Intel Xeon).", "LDA single points in our DFT code, with a search for lower electronic states (96 atoms): 88 s on 8 vCPUs (Intel Xeon).", "HSE06 single points in our DFT code, with a search for lower electronic states (96 atoms): 689 s on 16 vCPUs (AMD EPYC).", "r²SCAN+rVV10 single points in our DFT code, with a search for lower electronic states and Berry phases (96 atoms): 216 s on 8 vCPUs (Intel Xeon).", "r²SCAN single points in our DFT code, with a search for lower electronic states and Berry phases (96 atoms): 248 s on 8 vCPUs (Intel Xeon).", "PBEsol single points in our DFT code, with a search for lower electronic states and Berry phases (96 atoms): 83 s on 8 vCPUs (Intel Xeon).", "LDA single points in our DFT code, with a search for lower electronic states and Berry phases (96 atoms): 148 s on 8 vCPUs (Intel Xeon)."]}